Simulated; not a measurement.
{"material": "amorphous Si oxynitride with 14% N", "nominal_atomic_percent": {"N": 9.12, "O": 56.03, "Si": 34.85}, "how_its_cells_were_made": "The learned potential PET-MAD-S 1.6 cooled 6 melts of about 100 atoms (starting temperature 4000 to 4500 K) at 88 to 99 K/ps, with its pressure corrected to DFT's, to 45% of their starting temperature, and then to 300 K in a few ps. VASP, in r²SCAN+rVV10 without spin, then relaxed each glass's atoms and volume at 0 K. Springs kept the hot anions from pairing. So fast a quench leaves more disorder than a real glass has, and the composition may really crystallise or unmix.", "cell": "Number 5 of 6. One cell's values scatter about the glass's.", "atoms_in_the_cell": {"N": 10, "O": 57, "Si": 36}, "structure": {"method": "A learned potential's quench, last relaxed in r²SCAN+rVV10 by our DFT code.", "cubic_cell_side_angstrom": 11.412, "positions_angstrom": {"N": [[8.02, 8.91, 10.36], [0.37, 10.65, 2.45], [6.85, 9.25, 7.55], [10.82, 3.99, 6.93], [11.12, 6.2, 8.81], [3.16, 7.98, 1.17], [5.62, 9.89, 3.26], [7.41, 0.75, 3.72], [3.42, 5.21, 1.7], [1.61, 6.72, 2.61]], "O": [[3.33, 0.45, 1.19], [0.37, 8.19, 7.07], [5.41, 4.71, 11.12], [7.97, 4.68, 6.52], [5.19, 4.57, 6.6], [8.61, 2.72, 7.98], [3.26, 5.69, 8.89], [5.9, 10.66, 9.76], [5.3, 0.04, 5.45], [2.87, 9.5, 3.79], [4.91, 8.8, 5.55], [10.82, 8.8, 9.41], [8.46, 10.73, 8.6], [8.94, 2.48, 5.4], [6.58, 5.35, 8.72], [5.39, 9.27, 0.57], [4.52, 2.79, 1.23], [3.75, 3.27, 8.39], [1.56, 0.16, 4.62], [4.12, 2.31, 5.96], [9.46, 0.61, 1.93], [11.36, 1.89, 2.87], [3.17, 9.88, 10.77], [10.29, 3.79, 9.69], [1.93, 7.92, 9.08], [9.56, 9.44, 6.41], [0.84, 3.99, 1.88], [2.37, 4.24, 6.39], [0.38, 10.83, 6.86], [2.95, 3.89, 10.86], [0.33, 9.27, 4.75], [1.11, 1.94, 6.5], [10.0, 0.28, 4.44], [8.0, 0.09, 6.18], [4.86, 1.12, 3.16], [4.35, 7.85, 7.76], [0.72, 8.83, 0.54], [7.38, 8.22, 1.64], [6.44, 6.82, 6.51], [4.36, 7.61, 10.23], [0.77, 3.67, 4.51], [2.56, 2.34, 2.96], [8.68, 1.61, 10.39], [3.6, 0.8, 10.0], [10.21, 10.33, 0.04], [7.18, 10.89, 1.35], [5.24, 0.91, 7.9], [1.26, 3.88, 8.87], [9.63, 7.72, 0.27], [4.42, 7.36, 3.47], [7.68, 3.73, 10.43], [7.35, 2.06, 1.24], [1.17, 6.17, 0.24], [5.97, 1.76, 10.33], [7.41, 6.3, 11.13], [2.99, 0.08, 6.82], [1.18, 0.0, 11.28]], "Si": [[10.68, 0.46, 2.97], [8.0, 7.73, 0.2], [5.13, 0.65, 9.48], [5.81, 0.09, 3.93], [3.36, 6.81, 2.39], [1.08, 2.96, 3.11], [3.78, 1.68, 2.13], [7.3, 2.16, 11.07], [3.41, 7.29, 8.95], [2.8, 11.39, 11.15], [7.87, 0.74, 2.08], [0.26, 10.37, 0.74], [4.04, 8.69, 11.38], [6.71, 5.14, 10.3], [5.65, 8.2, 6.86], [7.2, 9.83, 9.19], [1.35, 10.15, 3.84], [0.34, 7.67, 8.62], [11.19, 9.42, 6.28], [9.01, 2.92, 9.5], [8.27, 10.18, 7.06], [4.4, 8.91, 4.03], [9.78, 8.99, 10.61], [6.56, 5.32, 7.07], [4.4, 0.82, 6.53], [0.9, 3.5, 6.12], [2.76, 4.21, 9.29], [1.5, 7.57, 1.07], [4.12, 4.19, 0.54], [11.24, 4.63, 8.58], [1.5, 0.41, 6.24], [8.6, 0.94, 4.96], [9.15, 3.53, 6.63], [3.85, 3.66, 6.81], [1.65, 5.32, 1.58], [6.4, 9.53, 1.77]]}}, "density": {"method": "The volume that VASP's r²SCAN+rVV10 gave after the learned potential's quench.", "known_error": "It was 4% from the measured density (root mean square) in 45 oxide glasses and dense films.", "g_per_cm3": 2.31}, "thermal_conductivity": {"method": "Calculated by the harmonic theory of Allen and Feldman, in r²SCAN+rVV10 without spin, by our plane-wave PAW DFT code. That relaxed the cell's atoms again at its volume, to 0.003 eV/Å, and found its force constants by perturbation theory, at 500 eV and Γ. They were interpolated to 4×4×4 wavevectors, with the long-ranged forces of the Born charges. A mode's diffusivity sums its couplings to the others by the heat flux, and we gave that sum's delta function a Gaussian's standard deviation of 1.5 meV, which is four spacings of the lower half of the modes. The modes have Bose–Einstein statistics, and the structure is frozen at every temperature. Anharmonicity, the long free paths of sound waves, any electrons' heat and a film's interfaces are left out.", "known_error": "It usually reads low, and it failed its check on films. For about 55 bulk oxide glasses at room temperature, it gave a median 0.8 of the measured value, and 0.65 to 1.1 for eight in ten. About a quarter of those were measured as diffusivities, which we multiplied by our own heat capacities. For 19 oxide and nitride films the median was 0.8 too, but that range was 0.5 to 1.6, and it predicted the changes between one laboratory's films no better than assuming none. In–Zn and In–Ga–Zn oxides read 0.45 to 0.75, and no oxide of Hf or Zr could be checked. Other temperatures are nearly unchecked, and the cold values can be much lower still, as Si₃N₄'s was at 100 K.", "at_300_k_w_per_m_k": 0.99, "along_x_y_and_z_at_300_k_w_per_m_k": [1.13, 0.943, 0.899], "by_temperature_w_per_m_k": {"100 K": 0.458, "150 K": 0.662, "200 K": 0.806, "250 K": 0.912, "300 K": 0.99, "400 K": 1.1, "500 K": 1.16, "600 K": 1.21}}, "dielectric_response": {"method": "Perturbation theory in r²SCAN+rVV10 by our DFT code, on a shifted 2×2×2 mesh, with the ions' part from the harmonic modes at Γ. One soft mode can dominate that part in a cell.", "known_error": "These weren't themselves checked against measurements. In 356 oxide cells both constants were a median 2% above those of a method in VASP, whose static constant erred by about 25% against measured oxides. That one was 1.6 to 1.8 times too high for five of nine films with much La or Zr, and only 0.4 to 0.6 of the four highest measured constants, those of Nb₂O₅, SrTa₂O₆, LaLuO₃ and a bismuth borate.", "electronic_dielectric_constant": 2.34, "static_dielectric_constant": 4.26, "mean_born_charges_e": {"N": -1.93, "O": -1.67, "Si": 3.18}}, "run_times": ["r²SCAN+rVV10 relaxation, perturbation theory with a field and Allen–Feldman sums in our DFT code (103 atoms): 552 s on 16 vCPUs (AMD EPYC)."]}